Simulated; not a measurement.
{"fragment": "AlHF", "formula": "AlHF", "face": "γ-TiAl(110)", "about": "Part of a network of reactions for the thermal atomic layer deposition of TiAl on itself. The slab was cut from the crystal at rev-vdW-DF2's lattice (a = 2.808, c = 4.064 Å), and is 8.4 Å thick, with its lowest 57% of atoms held and Al outermost. Its indices are those of the usual four-atom cell, whose a is √2 times that one. In rev-vdW-DF2 it had the lowest surface energy, by only 1 to 3%, of 8 endings of 5 low-index faces that aren't polar, each in its smallest cell, at chemical potentials midway between those of the film's equilibria with its two neighbouring solids. In rev-vdW-DF2's tests of this slab with Cl, CO and an adatom, a finer k-mesh than the energies' moved an energy of adsorption by up to 0.02 eV (1.3%), a wider cell (where the site was the same) by 0.02 eV (1.4%), and more held layers by 0.09 eV (6.0%), where the percentages are of those energies' mean size. The film is taken to be this form of the crystal, though it may grow in another, or be amorphous. The clean slab has no moment in rev-vdW-DF2, but r²SCAN+rVV10 has a magnetic state that is 5 meV an atom lower, which isn't used.", "method": "Plane-wave PAW DFT. rev-vdW-DF2 made the structures and vibrations, from starts that learned potentials proposed, and r²SCAN+rVV10, optB88-vdW and RPBE are single points on those structures. optB88-vdW is close kin to rev-vdW-DF2, so their agreement shows little, and RPBE has no dispersion, so it binds large fragments too weakly. A star marks what is adsorbed. Each fragment is alone in its cell on a clean face, where a film that grows is crowded and rough. Energies are electronic, with no zero-point energy unless they say so. The slab is Al48Ti36, with its lowest 48 atoms held, in a cell of 1.37 nm² by 25 Å, with a dipole correction. Its k-mesh is 2×2 shifted for structures and 3×3 for energies, which are extrapolated from a Gaussian smearing of 0.2 eV. Each energy had a search for lower electronic states. rev-vdW-DF2's also tested for a magnet, and the other methods have spin only where it found one. Free molecules and solids were relaxed in rev-vdW-DF2 too, in cells and meshes of their own, and each method has one cutoff for them and the slab. Atoms count as bonded within 1.22 times the sum of their covalent radii plus 0.1 Å, and hollows of different stacking aren't told apart. Wavenumbers are with the slab held still, so by the reduced mass the stretch of a bond to one of its atoms is too low, by up to about half where that atom is much the lighter.", "search": "The learned potential PET-MAD relaxed 40 starts, which were made by docking it at random sites. It then tried 16 changes to the lowest. Another learned potential relaxed 96 more starts. DFT relaxed 3 of the proposed structures.", "known_errors": ["Against 9 binding energies of H, O and small molecules on Ru, Rh and Ir, derived from measurements, the mean absolute error was 0.33 eV (29% of the mean size) in rev-vdW-DF2, 0.49 (43%) in r²SCAN+rVV10, 0.33 (29%) in optB88-vdW and 0.29 (25%) in RPBE. In rev-vdW-DF2, all of them were too strong. RPBE's error is mostly that of NH₃ and two alkanes, which it binds too weakly or not at all. In rev-vdW-DF2, 7 differences between them of over 0.2 eV (0.61 on average) were 25% off, and 100% had the right sign. So rev-vdW-DF2 missed our pass mark (0.2 eV and 25%, with differences under 50% off and 85% right in sign). Trends between faces are barely tested. No measured case had a halogen, a precursor or a large ligand, or was on Mo or a compound.", "In all 26 whole reactions that were checked against tabulated enthalpies (of metal halides, carbonyls and RuO₄), all four methods put the way from the gaseous precursor to the film too far uphill, by a mean 1.6 to 1.9 eV a molecule (47% to 57% of the mean size). Their spread doesn't show this error, and how it's shared among the steps is unknown.", "A random 75 early fragments were searched again, about three times as hard and from another seed. In rev-vdW-DF2 that found a state over 0.1 eV lower (3% of a mean formation energy) in 6 of them, by at most 0.8 eV. The larger ones among them had had about 50 to 65 starts on PET-MAD, where later ones have 112."], "first_starts_that_became_something_else_on_PET-MAD": {"AlF* + H*": 14}, "formation_energy_eV": {"reaction": "Al(solid) + HF(g) → AlHF*", "rev-vdW-DF2": -2.23, "r²SCAN+rVV10": -2.38, "optB88-vdW": -2.4, "RPBE": -1.86, "range": "0.54 eV, 24% of their mean size (0.17 eV without RPBE)", "signs": "agree"}, "in_rev-vdW-DF2": {"bonded": "Al to 4 Al and 1 Ti; F to 1 Al", "bonds_to_the_slab_Å": {"Al1–Ti(s)": [2.66], "Al1–Al(s)": [2.76, 2.87, 2.88, 3.01], "F2–Al(s)": [1.87]}, "own_bonds_Å": {"Al1–F2": 1.88, "Al1–H3": 1.59}, "bader_charge_e": -0.62, "bader_charges_e": {"Al1": 1.06, "F2": -0.98, "H3": -0.7}, "work_function_eV": {"clean": 4.29, "with_it": 4.54}, "d_band_centre_of_the_bonded_atoms_when_clean_eV": 1.13, "largest_move_of_a_slab_atom_Å": 0.2, "poses_and_their_eV_above_it_on_the_structures_mesh": [["Al to 4 Al and 1 Ti; F to 1 Al", 0.0], ["Al to 4 Al and 1 Ti; H to 1 Al", 0.1], ["Al to 4 Al and 1 Ti; H to 1 Al", 0.11]], "structure_Å": "Al1 0.00 0.00 1.36; F2 -1.42 1.13 1.86; H3 0.54 -0.49 2.77; Ti(s) 0.07 -0.11 -1.30; Al(s) 2.21 -1.50 -0.03; Al(s) -2.00 -1.53 -0.03; Al(s) 2.20 1.28 0.00; Al(s) -2.08 1.34 0.12"}, "run_times": ["a search for a fragment's poses with the learned potential PET-MAD (87 atoms): 187 s on 16 vCPUs (AMD EPYC).", "relaxations with a learned potential, and not DFT (87 atoms): 11 s on one shared H100.", "rev-vdW-DF2 relaxation of a slab, 4 runs (84 to 87 atoms): 24 to 201 s each on 16 vCPUs (AMD EPYC, Intel Xeon).", "rev-vdW-DF2 single point on a slab, with a search for lower electronic states, 3 runs (84 to 87 atoms): 22 to 440 s each on 16 vCPUs (AMD EPYC, Intel Xeon).", "r²SCAN+rVV10 single point on a slab, with a search for lower electronic states, 2 runs (84 to 87 atoms): 85 to 309 s each on 16 vCPUs (AMD EPYC, Intel Xeon).", "optB88-vdW single point on a slab, with a search for lower electronic states, 2 runs (84 to 87 atoms): 35 to 234 s each on 16 vCPUs (AMD EPYC, Intel Xeon).", "RPBE single point on a slab, with a search for lower electronic states, 2 runs (84 to 87 atoms): 26 to 30 s each on 16 vCPUs (AMD EPYC).", "rev-vdW-DF2 force constants of an adsorbate by finite differences in the DFT code (87 atoms): 259 s on 16 vCPUs (AMD EPYC)."]}